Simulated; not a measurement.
{"formula": "CsCaBr3", "space_group": "I4/mcm", "property": "electric field gradients and quadrupole couplings", "method": {"name": "r²SCAN+rVV10", "program": "dft", "known_error": "In our tests on 74 crystals, 83 quadrupole couplings of various elements lay typically 10% from the measured ones, and within 25% four times in five, though small ones can be far off."}, "notes": ["The gradients are for atoms at rest. Vzz is the tensor's principal value of largest size. A coupling is the size of eQVzz/h, for the isotope's tabulated quadrupole moment Q (Stone, IAEA, INDC(NDS)-0833, 2021). A site's number counts its element's sites in the structure's order.", "The remaining notes are on the crystal's structure and ground state.", "The gap of a halide in r²SCAN+rVV10 is typically 25 to 35% too narrow, by our tests."], "values": {"sites": {"Cs": {"Vzz_1e21_V_per_m2": -2.39, "asymmetry": 0.0, "isotope": "133Cs", "quadrupole_coupling_size_MHz": 0.198, "highest_NQR_line_MHz": 0.042}, "Ca": {"Vzz_1e21_V_per_m2": 0.3, "asymmetry": 0.0, "isotope": "43Ca", "quadrupole_coupling_size_MHz": 0.301, "highest_NQR_line_MHz": 0.064}, "Br1": {"Vzz_1e21_V_per_m2": 8.12, "asymmetry": 0.0, "Vzz_axis": "along c (towards a neighbouring Ca)", "isotope": "79Br", "quadrupole_coupling_size_MHz": 60.6, "highest_NQR_line_MHz": 30.3}, "Br2": {"Vzz_1e21_V_per_m2": 8.07, "asymmetry": 0.07, "Vzz_axis": "at right angles to c (towards a neighbouring Ca)", "isotope": "79Br", "quadrupole_coupling_size_MHz": 60.2, "highest_NQR_line_MHz": 30.1}}}, "structure": {"cell": {"a": 7.928, "c": 11.439}, "sites": [["Cs", "4b", 0, 0.5, 0.25], ["Ca", "4c", 0, 0, 0], ["Br", "4a", 0, 0, 0.25], ["Br", "8h", 0.2099, 0.7099, 0]], "relaxed_in": "r²SCAN+rVV10", "starting_structure": "a guess, made by putting other elements into another crystal's structure, and relaxing or resizing it with learned potentials"}, "ground_state": {"method": "r²SCAN+rVV10", "program": "dft", "energy_above_hull_meV_per_atom": 0, "magnetic_order": "none"}, "notes_on_the_results": {"notes": ["By Löwdin's projections, Br1's p orbital along the axis of Vzz holds 1.79 electrons, and the two across it 1.85 each on average; Br2's p orbital along the axis of Vzz holds 1.79 electrons, and the two across it 1.85 each on average. These counts move charge from anions to cations, so they compare only between sites with like neighbours, and to about 0.03 electron. In our tests an imbalance of under 0.2 electron followed the gradient poorly."]}, "run_times": {"this_property": ["r²SCAN+rVV10 single point with electric field gradients (10 atoms, 5×5×5 k-mesh): 26 s on 4 vCPUs (Intel Xeon).", "r²SCAN+rVV10 single point (10 atoms, 5×5×5 k-mesh): 27 s on 4 vCPUs (Intel Xeon).", "Together these used 3.5 vCPU-minutes."]}}